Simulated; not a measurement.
{"formula": "Ag2MnBr5", "space_group": "Cm", "property": "band gap", "method": {"name": "HSE06, without phonons or spin–orbit coupling", "program": "dft", "known_error": "In our tests HSE06 left no gap in two magnets that are measured to have one of about 1 eV or more."}, "notes": ["The calculation keeps the crystal's symmetry, so it could miss a gap that needs orbitals or charges to order, or atoms to pair.", "The remaining notes are on the crystal's structure and ground state.", "r²SCAN+U+rVV10 can choose the wrong magnetic order, or give one to a crystal that really has none."], "caution": "Some of these results are doubtful; see the notes after them.", "structure": {"cell": {"a": 10.713, "b": 8.767, "c": 5.803, "beta": 124.85}, "sites": [["Ag", "4b", 0, 0.2311, 0], ["Mn", "2a", 0.2223, 0, 0.8714], ["Br", "2a", 0.21, 0, 0.415], ["Br", "2a", 0.5236, 0, 0.2234], ["Br", "2a", 0.9272, 0, 0.6478], ["Br", "4b", 0.2336, 0.2938, 0.9506]], "relaxed_in": "r²SCAN+U+rVV10 (U = 1.7 eV on Mn)", "starting_structure": "a calculated one from the Alexandria database"}, "values": {"band_gap_eV": 0.0, "sizes_of_the_largest_moments_within_atomic_spheres_μB": {"Mn": 4.48, "Ag": 0.15, "Br": 0.14}}, "ground_state": {"method": "r²SCAN+U+rVV10", "program": "dft", "energy_above_hull_meV_per_atom": 74, "band_gap_eV": 0.0, "magnetic_order": "antiferromagnetic"}, "notes_on_the_results": {"notes": ["HSE06's state is the lower of two that were found with the d or f orbitals filled differently, by 3 meV per atom.", "The remaining notes are on the crystal's structure and ground state.", "The crystal's relaxation moved far from the starting structure.", "The crystal comes out as a metal with its U, which suits insulators: a U favours moments, and an order of charges or orbitals that would open a gap can be missed."]}, "run_times": {"this_property": ["HSE06 single point with band energies, 2 runs (16 atoms, 45 k-points, bands at 12 k-points, spin-polarised): 1.9 to 2.9 min each on 32 vCPUs (Intel Xeon).", "PBEsol+U single point, 2 runs (16 atoms, 9 k-points, spin-polarised): 14 to 15 s each on 4 vCPUs (Intel Xeon).", "PBEsol+U search for the lowest filling of the orbitals (16 atoms, 9 k-points, spin-polarised, light settings): 44 s on 4 vCPUs (Intel Xeon).", "Together these used 2.7 vCPU-hours."]}}